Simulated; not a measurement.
{"formula": "Y3Fe5O12", "space_group": "Ia-3d", "property": "the electronic and static permittivities, Born charges and optical vibrations at Γ", "method": {"name": "the dielectric response, starting from the crystal as relaxed in PBE+D3", "program": "our DFT code", "run_in": "PBE+D3", "as_run": ["Our DFT code calculated the response to a field and the vibrations at Γ by perturbation theory in PBE+D3, for the relaxed crystal, in its magnetic order. The k-mesh may be coarse for the vibrations. It wasn't refined further, since a small error in their forces would change the static permittivity by under 4%."], "by_quantity": ["birefringence: PBE+D3, of the electrons alone, at long wavelengths; in size", "refractive index: PBE+D3, of the electrons alone, at long wavelengths"], "in_general": "Perturbation theory gives the electronic permittivity and, except in most magnets, the Born charges. Where it can't take the ground state's functional, another stands in. Harmonic vibrations give the ions' part. Against measurements, r²SCAN's electronic permittivity was typically 5% off (HSE06's 2%), at worst 31% high or 66% low, and the top frequency 3%. Across 120 crystals, r²SCAN's static permittivity was typically 4% off below 20, and 21% above. Our DFT code gives the electrons' response and force constants. A repeat uses VASP. Our own scripts take slopes where runs give only forces or Berry phases, impose symmetry and sum rules, find the modes, and apply Gonze and Lee's formulas.", "caveats": ["In our tests r²SCAN's ε∞ was 7% above measurement in GaAs, but 29% in Cu₂O, whose band edge has d states."]}, "caution": "Some of these results are doubtful; see the notes after them.", "values": {"electronic_permittivity": 9.65, "static_permittivity": 26.6, "refractive_index": 3.106, "birefringence": 0, "lowest_optical_vibration_at_Γ_in_cm⁻¹": 87, "highest_vibration_at_Γ_without_the_longitudinal_shift_in_cm⁻¹": 678, "highest_vibration_at_Γ_with_the_longitudinal_shift_in_cm⁻¹": 678}, "structure": {"cell": {"a": 12.343}, "sites": [["Y", "24c", 0.125, 0, 0.25], ["Fe", "16a", 0, 0, 0], ["Fe", "24d", 0.375, 0, 0.25], ["O", "96h", 0.0274, 0.0569, 0.6503]], "relaxed_in": "PBE+D3", "starting_structure": "a measured one from the Crystallography Open Database"}, "notes_on_the_results": {"notes": ["Our DFT code calculated the response to a field and the vibrations at Γ by perturbation theory in PBE+D3, for the relaxed crystal, in its magnetic order. The k-mesh may be coarse for the vibrations. It wasn't refined further, since a small error in their forces would change the static permittivity by under 4%.", "Electronic permittivity ε∞, with the ions held: 9.65. Well below the gap and above the vibrations, the mean gives a refractive index of 3.106. In PBE+D3, whose gaps are usually too narrow, the least direct gap is only 0.73 eV, so the index and the figures that follow from it may be too large. In our tests r²SCAN's ε∞ was 7% above measurement in GaAs, but 29% in Cu₂O, whose band edge has d states.", "Born charges in e, as means over directions: Y +3.95, Fe1 +5.17, Fe2 +2.57 (principal values +2.07, +2.07 and +3.57), O −2.49 (principal values −3.48, −2.08 and −1.92).", "Static permittivity, with the ions free and the cell held: 26.6. Of the 17.0 that the ions add to the mean, 3.17 comes from the vibration at 294 cm⁻¹ (kinetic energy 76% O and 19% Fe), 2.94 from that at 233 cm⁻¹ (72% Fe and 20% O) and 2.74 from that at 278 cm⁻¹ (87% O). The lowest vibration that adds 0.1 or more is at 87 cm⁻¹ (57% Y, 33% Fe and 10% O), and adds 0.26. The polar vibrations' mean frequency, weighted by what each adds and taken over inverse squares, is 203 cm⁻¹.", "Optical vibrations at Γ, without the longitudinal shift, run from 87 to 678 cm⁻¹, and number 237. The lowest one's kinetic energy is 57% Y, 33% Fe and 10% O, and the highest one's 83% O and 17% Fe. With the field that a long polar wave brings, the polar vibrations reach 636 cm⁻¹ at most, so the highest frequency is still the 678 of one that isn't polar."], "on_the_method": {"caveats": ["In PBE+D3, whose gaps are usually too narrow, the least direct gap is only 0.73 eV, so the index and the figures that follow from it may be too large."]}}, "run_times": {"this_calculation": ["Our DFT code, PBE+D3 DFPT Γ-point phonons, permittivity and Born charges with their ground state (80 atoms, 4×4×4 k-mesh, spin-polarised): 2.9 h on 32 vCPUs (AMD EPYC)."]}}